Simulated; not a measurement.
{"formula": "YGeSbO5", "space_group": "Pbca", "property": "spin–orbit splittings at the band edges", "method": {"name": "r²SCAN with spin–orbit coupling", "program": "dft", "known_error": "In our tests on 11 semiconductors with no atom heavier than tellurium, r²SCAN's split-off energies were typically 5% under the measured ones (in Carrier and Wei, arXiv:cond-mat/0403409), while its gaps are usually too narrow, and its spin splittings have had only one test against measurement (Sakano et al., arXiv:1205.3005)."}, "notes": ["The bands, and so the gap, were made self-consistent with spin–orbit coupling, with no atom moved.", "The crystal has an inversion, which with time reversal keeps every level twofold, so no band's spins are split.", "Coordinates of k are in the reciprocal axes of the conventional cell.", "The remaining notes are on the crystal's structure and ground state.", "The gap in r²SCAN is typically 20 to 30% too narrow, by our tests."], "values": {"r²SCAN_gap_without_the_coupling_eV": 3.74, "r²SCAN_gap_with_the_coupling_eV": 3.71, "valence_top_at": "near k = (0.25, 0, 0)", "conduction_bottom_at": "Γ", "valence_spin_splitting_meV": 0, "valence_spin_splitting_coefficient_α_eV_Å": 0, "conduction_spin_splitting_meV": 0, "conduction_spin_splitting_coefficient_α_eV_Å": 0}, "structure": {"cell": {"a": 5.301, "b": 15.16, "c": 10.972}, "sites": [["Y", "8c", 0.007, 0.052, 0.1407], ["Ge", "8c", 0.0116, 0.1, 0.5949], ["Sb", "8c", 0.057, 0.7342, 0.1525], ["O", "8c", 0.0661, 0.2018, 0.6711], ["O", "8c", 0.1404, 0.5238, 0.8116], ["O", "8c", 0.1723, 0.6252, 0.0352], ["O", "8c", 0.1934, 0.563, 0.5425], ["O", "8c", 0.2413, 0.1544, 0.2649]], "relaxed_in": "r²SCAN", "starting_structure": "a guess, made by putting other elements into another crystal's structure, and relaxing or resizing it with learned potentials"}, "ground_state": {"method": "r²SCAN", "program": "dft", "energy_above_hull_meV_per_atom": 0, "magnetic_order": "none"}, "notes_on_the_results": {"notes": ["Without the coupling, neither edge is a threefold level that lies clear of the other bands, so no split-off energy is given."]}, "run_times": {"this_property": ["r²SCAN+SOC single point with band energies (64 atoms, 16 k-points, with a search for the band edges over many further k-points): 77 s on 16 vCPUs (AMD EPYC)."]}}